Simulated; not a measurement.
{"series": "Guests put into the same voids of amorphous Ta₄N₅, in which only the guest changes", "guest": "Si", "host": "amorphous Ta₄N₅", "what": "One extra Si atom, put in turn into each cell's roomiest void and the roomiest that lies 4.5 Å or more from that, and the lowest way that was found out of the place in which it comes to rest. That can be the site of a host atom, which it has pushed away. These are single hops, often uphill or with neighbours moving too, and not a path across the film.", "method": "Plane-wave PAW DFT in our DFT code, in neutral cells at the host's own lattice, with a Gaussian smearing of 0.1 eV and no vibrational terms. r²SCAN relaxed the atoms to about 0.025 eV/Å, and ran climbing-image elastic bands to 0.06, at the one k-point (¼, ¼, ¼) and without the program's default test that a top has only one unstable direction. Its energies are single points with a search for lower electronic states, on a shifted 2×2×2 mesh, with a smooth cutoff centred on 510 eV, and are extrapolated to no smearing. PBEsol and RPBE have the same structures, scaled to the host's volume in that functional, with no relaxation or search of their own, so a very low barrier can come out negative. They start from r²SCAN's state, or for a foreign guest from V to Ni afresh, with a moment on it.", "search": "The learned potential PET-MAD-S 1.6 let the guest fall, up to six times, to any lower state that it found within 2 Å or behind a barrier under 0.3 eV. It then pulled it in up to 16 directions until it rested in a well 2 Å or more away, and relaxed up to six of those paths. r²SCAN ran up to four of the lowest. From r²SCAN's start, another learned potential then made bands to up to 32 points around the guest, and r²SCAN ran up to three of the lowest. Where r²SCAN met a lower start, both searches proposed again from there, for up to six rounds in all. r²SCAN's lowest band from the last start that moves the guest 1.8 Å or more is given, with any that ends in a well preferred. In 1 of the voids a like guest's result pointed to a much lower path or site, so its path, or its whole structure with this guest in its place, was tried too, with more rounds from any lower start. ", "definitions": "The solution energy is the cell's with the guest, less the host's and that of an atom of the guest's element. Where the host relaxed to a lower state once the guest was taken out, that state is the reference (host_settled_by_eV). The barrier is the path's top over its start, and the top over the element is the sum of those two. Any settling of the glass along the path counts in its top and end. Where the guest's resting place includes the chief moves of a still lower state, which the same cell reached once a guest was taken out in another run, that one is the reference (host_settled_in_another_run_by_eV). An element's reference is its crystal, relaxed in each functional: diamond-type Si. A rate is (kT/h) exp(−barrier/kT), with that prefactor assumed, for a guest that is already at the start. It ignores the hop back, and so is no rate of diffusion. Neighbours lie within 0.45 Å of the sum of the two covalent radii. Charges and volumes are Bader's, and are null where the program warned of unstable basins at or beside the guest, and for Be, whose charges proved erratic. Moments are Hirshfeld's, and in a host that is otherwise no magnet a small one on the cell alone may be an artefact. atoms_near lists those within 3.6 Å of the guest, by their x, y and z from it in Å. band is at the one k-point, and gives each image's distance of the guest from its start in Å, and its energy in eV. Of the other bands, an unfinished one was usually stopped as too high, so its top is no saddle, and one to no well ends under 0.05 eV below its top. band's_warnings are the program's own codes. estimated_change_at_a_relaxed_volume_eV comes from the pressures and the bulk modulus, and isn't included in any value.", "lab_check": "This missed its check. It rests on three loose measurements of Cu's activation energy, with a mark of 25% on average. The last probably includes the energy of solution, and our mean top over the element is 58% under it. We found no value that we could use for amorphous Ta–N, Ta–Si–N, Ti–Si–N, W–N or a carbide. In 32 scored cases in metallic glasses the same barrier was on average 53% off, and too low in all. So these single hops' barriers and rates shouldn't be taken for those of long-range diffusion. No solution energy was checked.", "known_errors": "Sites differ, so in nitrides and carbides a case's mean solution energy has a standard error of about 0.24 eV (34% of its typical size), and its mean barrier one of 0.23 eV (18%). In other hosts those are 0.16 eV (26%) and 0.18 eV (16%). A missed path leaves a barrier too high, and a missed site leaves a solution energy too high and usually its barrier too low. A settling of the glass that no run exposed counts as binding, and leaves a solution energy too low. The later rounds of the search lowered the first round's top by over 0.1 eV in 161 of 791 voids. In 5% of hops the motion across the top is chiefly the host's, so the barrier of the guest's own step may differ. In 15 cases, a search twice as hard from another seed moved 90 solution energies by a mean of 0.24 eV (31% of their mean size): 22 down and 14 up by over 0.1 eV, and at worst by 2.0. It moved 88 barriers by a mean of 0.29 eV (22% of their mean size): 22 down and 24 up by over 0.1 eV, and at worst by 2.5. It moved those 15 cases' mean barriers by a mean of 0.16 eV (12% of their mean size). Going from the one k-point to the mesh moved 1309 barriers of voids and vacancies by a mean of 0.05 eV (5% of their mean size), and a 3×3×3 mesh then moved 16 voids' barriers by a mean of 0.02 eV (1% of their mean size). VASP's r²SCAN, on the same structures, differed from 23 barriers by a mean of 0.005 eV (0.5% of their mean size). The test of a top's order left 13 voids' barriers unchanged, 12 of them in metallic glasses. Three more, in trial cells of nitrides, gave no comparison, as the repeat found a lower start. No larger cell was tried.", "the_host": {"cells": "3 periodic cells with no surface, chosen from four or five for a low energy and no strong Bragg peak, though so small a cell can be partly ordered or demixed. Learned potentials quenched them from the melt (NEP89, under 1 GPa, at about 600 K/ps), with springs to keep hot anions from pairing. The learned PET-MAD-S 1.6 annealed each briefly and kept whichever of 330 or more local disturbances, swaps of unlike atoms among them, lowered it, and r²SCAN relaxed it to about zero stress. Such a glass can still settle further, and a deposited film can be more porous, less pure or crystalline.", "atoms_in_a_cell": {"N": 65, "Ta": 52}, "in_r²SCAN_without_spin": {"density_g_cm3": 12.26, "one_cell's_rough_bulk_modulus_GPa": 240, "states_at_the_Fermi_level_per_eV_and_atom": 0.22, "mean_Bader_charges_e": {"N": -1.66, "Ta": 2.08}}}, "over_the_voids": {"solution_energy_eV": {"count": 6, "mean": {"r²SCAN": 0.37, "PBEsol": 0.01, "RPBE": 0.47}, "r²SCAN's_range": [-0.18, 0.83], "r²SCAN's_standard_error": 0.17, "methods'_agreement_beyond_0.05_eV": {"on_each_member's_sign": {"agree": 3, "disagree": 2, "too_close_to_tell": 1}, "on_each_pair's_order": {"agree": 11, "disagree": 2, "too_close_to_tell": 2}}}, "barrier_eV": {"count": 6, "mean": {"r²SCAN": 1.5, "PBEsol": 1.25, "RPBE": 1.36}, "r²SCAN's_range": [0.51, 2.5], "r²SCAN's_standard_error": 0.32, "methods'_agreement_beyond_0.05_eV": {"on_each_member's_sign": {"agree": 6, "disagree": 0}, "on_each_pair's_order": {"agree": 13, "disagree": 1, "too_close_to_tell": 1}}}, "top_over_the_element_eV": {"count": 6, "mean": {"r²SCAN": 1.87, "PBEsol": 1.25, "RPBE": 1.83}, "r²SCAN's_range": [2.45], "r²SCAN's_standard_error": 0.16, "methods'_agreement_beyond_0.05_eV": {"on_each_member's_sign": {"agree": 6, "disagree": 0}, "on_each_pair's_order": {"agree": 14, "disagree": 0, "too_close_to_tell": 1}}}}, "voids": [{"cell": 1, "solution_energy_eV": {"r²SCAN": 0.83, "PBEsol": 0.5, "RPBE": 0.9}, "barrier_eV": {"r²SCAN": 0.51, "PBEsol": 0.42}, "top_over_the_element_eV": {"PBEsol": 0.92, "RPBE": 1.29}, "end_over_start_eV": {"r²SCAN": 0.46, "PBEsol": 0.31}, "log10_of_the_hop's_rate_per_s": {"100 °C": {"r²SCAN": 6.0, "PBEsol": 7.3, "RPBE": 7.7, "spread": 1.7}, "400 °C": {"r²SCAN": 9.3, "PBEsol": 10.0, "RPBE": 10.3, "spread": 1.0}}, "in_r²SCAN": {"start's_distance_from_the_void_Å": 1.4, "at_the_start": {"neighbours": {"N": {"count": 2, "shortest_Å": 1.74, "mean_Å": 1.8}, "Ta": {"count": 5, "shortest_Å": 2.54, "mean_Å": 2.8}}, "charge_e": 1.1, "volume_Å³": 12.3, "moment_μB": 0.0}, "host_atoms_displaced_over_1_Å_at_the_start": {}, "rise_in_the_cell's_pressure_on_insertion_GPa": 1.81, "estimated_change_at_a_relaxed_volume_eV": {"solution_energy": -0.06, "barrier": -0.01}, "at_the_top": {"neighbours": {"N": {"count": 1, "shortest_Å": 1.72, "mean_Å": 1.72}, "Ta": {"count": 6, "shortest_Å": 2.48, "mean_Å": 2.85}}, "charge_e": 0.77, "volume_Å³": 12.8, "moment_μB": 0.0, "atoms_near": "N -1.40 0.80 0.60; N 0.23 -2.30 0.79; N -1.02 -0.20 -2.22; Ta -0.10 -2.04 -1.42; Ta 2.24 1.26 -0.23; Ta -2.54 -0.63 -0.49; N 1.07 2.11 1.30; N 1.86 0.50 -2.24; N -0.06 0.03 2.99; Ta -0.82 1.83 2.32; Ta 2.23 -2.06 0.49; Ta 1.90 0.62 2.57; N -2.02 -2.62 -0.83; Ta 0.33 -1.91 2.90; N -2.96 -1.26 1.41; N 3.52 -0.60 -0.18"}, "moving_most_across_the_top": "the guest", "at_the_end": {"neighbours": {"N": {"count": 4, "shortest_Å": 1.8, "mean_Å": 1.85}, "Ta": {"count": 5, "shortest_Å": 2.49, "mean_Å": 2.82}}, "charge_e": 2.37, "volume_Å³": 6.3, "moment_μB": 0.0}, "jump_Å": 1.98, "neighbours_left_behind": 3, "other_atoms_that_moved_over_1_Å": [], "band": [[0.0, 0.0], [0.3, 0.18], [0.7, 0.47], [1.2, 0.02], [1.3, 0.19], [1.5, 0.1], [2.0, 0.38]], "band's_warnings": ["neb_end_point"], "other_bands'_tops_eV": ["0.47", "2.26 (unfinished)", "2.83 (unfinished)"], "proposed_paths_that_gave_no_band": 1, "moved_with_spin": false, "rise_in_the_cell's_pressure_from_start_to_top_GPa": 0.09}}, {"cell": 1, "solution_energy_eV": {"PBEsol": 0.18, "RPBE": 0.37}, "barrier_eV": {"r²SCAN": 1.51, "PBEsol": 0.99, "RPBE": 1.38}, "top_over_the_element_eV": {"r²SCAN": 1.77, "PBEsol": 1.16, "RPBE": 1.75}, "end_over_start_eV": {"r²SCAN": 1.21, "PBEsol": 0.75, "RPBE": 1.12}, "log10_of_the_hop's_rate_per_s": {"100 °C": {"r²SCAN": -7.6, "PBEsol": -0.4, "RPBE": -5.8, "spread": 7.2}, "400 °C": {"r²SCAN": 1.8, "PBEsol": 5.8, "RPBE": 2.8, "spread": 4.0}}, "host_settled_by_eV": {"r²SCAN": 0.05}, "in_r²SCAN": {"start's_distance_from_the_void_Å": 1.8, "at_the_start": {"neighbours": {"N": {"count": 3, "shortest_Å": 1.72, "mean_Å": 1.73}, "Ta": {"count": 6, "shortest_Å": 2.58, "mean_Å": 2.82}}, "charge_e": 2.25, "volume_Å³": 6.3, "moment_μB": 0.0}, "host_atoms_displaced_over_1_Å_at_the_start": {}, "rise_in_the_cell's_pressure_on_insertion_GPa": 2.83, "estimated_change_at_a_relaxed_volume_eV": {"solution_energy": -0.18, "barrier": 0.14}, "at_the_top": {"neighbours": {"N": {"count": 2, "shortest_Å": 1.74, "mean_Å": 1.79}, "Ta": {"count": 4, "shortest_Å": 2.71, "mean_Å": 2.81}}, "charge_e": 1.52, "volume_Å³": 11.3, "moment_μB": 0.0}, "moving_most_across_the_top": "the guest", "at_the_end": {"neighbours": {"N": {"count": 3, "shortest_Å": 1.77, "mean_Å": 1.83}, "Ta": {"count": 3, "shortest_Å": 2.63, "mean_Å": 2.7}}, "charge_e": 1.75, "volume_Å³": 10.9, "moment_μB": 0.0}, "jump_Å": 2.43, "neighbours_left_behind": 7, "other_atoms_that_moved_over_1_Å": [], "band": [[0.0, 0.0], [0.2, 0.4], [0.6, 0.79], [0.8, 1.04], [1.1, 1.26], [1.5, 0.99], [1.6, 1.3], [1.8], [2.2, 1.11], [2.4, 1.03]], "other_bands'_tops_eV": ["1.34", "3.03 (unfinished)", "3.12 (unfinished)"], "moved_with_spin": false, "rise_in_the_cell's_pressure_from_start_to_top_GPa": -1.54}}, {"cell": 2, "barrier_eV": {"PBEsol": 1.23}, "end_over_start_eV": {"PBEsol": -0.48, "RPBE": 0.0}, "log10_of_the_hop's_rate_per_s": {"100 °C": {"r²SCAN": -2.0, "PBEsol": -3.7, "RPBE": -2.0, "spread": 1.7}, "400 °C": {"r²SCAN": 4.9, "PBEsol": 3.9, "RPBE": 4.9, "spread": 1.0}}, "host_settled_in_another_run_by_eV": {"r²SCAN": 0.79}, "in_r²SCAN": {"start's_distance_from_the_void_Å": 1.0, "at_the_start": {"neighbours": {"N": {"count": 1, "shortest_Å": 2.02, "mean_Å": 2.02}, "Ta": {"count": 6, "shortest_Å": 2.5, "mean_Å": 2.71}}, "charge_e": -0.32, "volume_Å³": 17.6, "moment_μB": 0.0}, "host_atoms_displaced_over_1_Å_at_the_start": {"Ta": 1}, "rise_in_the_cell's_pressure_on_insertion_GPa": 1.14, "estimated_change_at_a_relaxed_volume_eV": {"solution_energy": 0.0, "barrier": 0.0}, "at_the_top": {"neighbours": {"N": {"count": 2, "shortest_Å": 1.81, "mean_Å": 1.96}, "Ta": {"count": 5, "shortest_Å": 2.47, "mean_Å": 2.71}}, "charge_e": 0.61, "volume_Å³": 14.8, "moment_μB": 0.0, "atoms_near": "N 0.10 1.79 0.26; N 0.83 -0.41 1.90; Ta -0.68 0.94 2.19; Ta 1.11 -1.06 -1.98; Ta 1.19 -2.28 0.97; Ta 1.12 1.98 -1.65; N -0.94 -2.72 0.75; Ta -1.91 2.34 -0.33; N 2.51 -1.69 -0.61; N -1.24 -1.09 -2.74; Ta -1.26 -2.78 -1.30; N 2.60 2.10 -0.17; N -2.47 0.03 2.28; N 0.87 0.69 -3.20; N -3.07 0.87 -1.15; Ta -2.66 -1.82 1.51; N -0.81 2.86 -2.02"}, "moving_most_across_the_top": "the guest", "at_the_end": {"neighbours": {"N": {"count": 3, "shortest_Å": 1.75, "mean_Å": 1.78}, "Ta": {"count": 8, "shortest_Å": 2.7, "mean_Å": 3.0}}, "charge_e": 2.12, "volume_Å³": 7.2, "moment_μB": 0.0}, "jump_Å": 2.66, "neighbours_left_behind": 3, "other_atoms_that_moved_over_1_Å": ["Ta 1.2", "N 1.1", "Ta 1.1"], "band": [[0.0, 0.0], [0.0, 0.41], [0.5, 1.2], [1.1, 0.91], [1.3, 0.92], [1.8, 0.81], [2.1, 0.27], [2.4, 0.29], [2.6, 0.09], [2.6, -0.14], [2.7, -0.18]], "other_bands'_tops_eV": ["1.41 (unfinished)", "1.66 (unfinished)", "2.03 (unfinished)", "2.56 (unfinished)", "2.74 (unfinished)"], "proposed_paths_that_gave_no_band": 1, "moved_with_spin": false, "rise_in_the_cell's_pressure_from_start_to_top_GPa": -0.09}}, {"cell": 2, "solution_energy_eV": {"r²SCAN": -0.05, "PBEsol": -0.39, "RPBE": 0.18}, "barrier_eV": {"r²SCAN": 2.5, "PBEsol": 2.4, "RPBE": 2.32}, "top_over_the_element_eV": {"r²SCAN": 2.45, "PBEsol": 2.0, "RPBE": 2.49}, "end_over_start_eV": {"r²SCAN": 2.22, "PBEsol": 1.96, "RPBE": 2.01}, "log10_of_the_hop's_rate_per_s": {"100 °C": {"r²SCAN": -20.9, "PBEsol": -19.5, "RPBE": -18.4, "spread": 2.5}, "400 °C": {"r²SCAN": -5.6, "PBEsol": -4.8, "RPBE": -4.2, "spread": 1.4}}, "host_settled_in_another_run_by_eV": {"r²SCAN": 0.6}, "in_r²SCAN": {"start's_distance_from_the_void_Å": 0.2, "at_the_start": {"neighbours": {"N": {"count": 1, "shortest_Å": 2.14, "mean_Å": 2.14}, "Ta": {"count": 7, "shortest_Å": 2.6, "mean_Å": 2.7}}, "charge_e": -0.58, "volume_Å³": 17.4, "moment_μB": 0.0, "atoms_near": "N -1.99 -0.36 -0.68; Ta 1.77 -1.90 0.13; Ta 1.58 0.17 2.08; N 1.89 1.73 0.58; Ta 0.60 2.38 -1.00; Ta -2.04 -0.96 1.42; Ta -2.28 1.58 -0.15; Ta 1.15 -0.50 -2.50; Ta -1.19 -2.25 -1.19; N 2.71 -0.51 -1.16; N 0.97 -1.90 2.19; N -0.86 -1.01 -2.92; N 0.62 1.52 -2.87; N -1.23 2.97 0.95; N -1.40 2.45 -1.90; N 0.36 -3.41 -0.30; Ta -2.03 0.59 -2.78; N -2.90 1.00 1.75"}, "host_atoms_displaced_over_1_Å_at_the_start": {"N": 3, "Ta": 1}, "rise_in_the_cell's_pressure_on_insertion_GPa": 0.2, "estimated_change_at_a_relaxed_volume_eV": {"solution_energy": 0.0, "barrier": -0.01}, "at_the_top": {"neighbours": {"N": {"count": 2, "shortest_Å": 1.82, "mean_Å": 1.89}, "Ta": {"count": 7, "shortest_Å": 2.49, "mean_Å": 2.79}}, "charge_e": 0.47, "volume_Å³": 14.5, "moment_μB": 0.0}, "moving_most_across_the_top": "the guest", "at_the_end": {"neighbours": {"N": {"count": 2, "shortest_Å": 1.86, "mean_Å": 1.87}, "Ta": {"count": 7, "shortest_Å": 2.51, "mean_Å": 2.74}}, "charge_e": 0.49, "volume_Å³": 13.8, "moment_μB": 0.0}, "jump_Å": 2.57, "neighbours_left_behind": 4, "other_atoms_that_moved_over_1_Å": [], "band": [[0.0, 0.0], [0.2, 0.19], [0.8, 1.23], [1.5, 1.9], [1.9, 2.08], [2.3, 2.49], [2.6, 2.28]], "other_bands'_tops_eV": ["2.50", "2.49 (to no well)", "2.49 (to no well)", "3.95 (unfinished)"], "moved_with_spin": false, "rise_in_the_cell's_pressure_from_start_to_top_GPa": 0.71}}, {"cell": 3, "solution_energy_eV": {"r²SCAN": -0.18, "RPBE": -0.04}, "barrier_eV": {"r²SCAN": 2.32, "PBEsol": 1.48, "RPBE": 2.08}, "top_over_the_element_eV": {"PBEsol": 1.22, "RPBE": 2.03}, "end_over_start_eV": {"PBEsol": 1.38, "RPBE": 1.89}, "log10_of_the_hop's_rate_per_s": {"100 °C": {"r²SCAN": -18.5, "PBEsol": -7.2, "RPBE": -15.1, "spread": 11.3}, "400 °C": {"r²SCAN": -4.2, "PBEsol": 2.0, "RPBE": -2.4, "spread": 6.2}}, "in_r²SCAN": {"start's_distance_from_the_void_Å": 1.6, "at_the_start": {"neighbours": {"Ta": {"count": 7, "shortest_Å": 2.56, "mean_Å": 2.77}}, "charge_e": -1.1, "volume_Å³": 21.6, "moment_μB": 0.0, "atoms_near": "Ta 1.36 -2.16 -0.14; Ta 0.43 2.29 1.10; Ta -1.29 -2.10 0.79; Ta 0.97 -0.32 2.45; Ta 2.50 0.65 -1.26; N 0.93 1.22 -2.52; N -2.81 -0.56 0.74; Ta -2.04 0.93 2.04; N 0.61 -2.32 1.86; Ta -2.84 1.07 -0.72; N 1.97 2.44 -0.29; N -0.33 1.26 2.94; N -2.22 0.33 -2.35; N -0.27 -3.21 -0.69; N 3.03 -1.22 -0.94; N 2.06 1.49 2.49"}, "host_atoms_displaced_over_1_Å_at_the_start": {"N": 1}, "rise_in_the_cell's_pressure_on_insertion_GPa": 2.45, "estimated_change_at_a_relaxed_volume_eV": {"solution_energy": -0.11, "barrier": 0.05}, "at_the_top": {"neighbours": {"N": {"count": 2, "shortest_Å": 1.77, "mean_Å": 1.79}, "Ta": {"count": 5, "shortest_Å": 2.63, "mean_Å": 2.9}}, "charge_e": 1.53, "volume_Å³": 11.6, "moment_μB": 0.0, "cell's_moment_μB": 0.3, "atoms_near": "N -1.54 0.88 -0.03; N -0.40 -1.03 -1.42; N 1.17 2.07 -0.39; N -0.66 -2.12 1.30; Ta 1.37 -1.52 1.66; Ta -0.65 2.08 -1.61; Ta 0.15 -2.86 -0.64; Ta -2.54 -0.43 -1.60; Ta 0.95 -0.63 -2.96; N 2.95 -0.26 1.15; Ta -1.08 -1.07 3.01; N 2.23 -2.57 -0.31; Ta 2.92 1.66 0.68; Ta -2.58 2.01 1.29"}, "moving_most_across_the_top": "N, 1.8 Å from the guest", "at_the_end": {"neighbours": {"N": {"count": 2, "shortest_Å": 1.8, "mean_Å": 1.8}, "Ta": {"count": 5, "shortest_Å": 2.65, "mean_Å": 2.81}}, "charge_e": 1.2, "volume_Å³": 13.0, "moment_μB": 0.0}, "jump_Å": 2.35, "neighbours_left_behind": 6, "other_atoms_that_moved_over_1_Å": [], "band": [[0.0, 0.0], [0.1, 0.15], [0.4, 0.99], [1.0, 1.77], [1.6, 2.02], [2.0, 1.86], [2.2, 2.15], [2.4, 2.08]], "other_bands'_tops_eV": ["2.15", "2.17", "3.29 (unfinished)", "3.42 (unfinished)", "3.52 (unfinished)"], "moved_with_spin": false, "rise_in_the_cell's_pressure_from_start_to_top_GPa": -0.61}}, {"cell": 3, "solution_energy_eV": {"r²SCAN": 0.75, "PBEsol": 0.21, "RPBE": 0.87}, "barrier_eV": {"r²SCAN": 1.05, "PBEsol": 0.96, "RPBE": 0.92}, "top_over_the_element_eV": {"r²SCAN": 1.8, "PBEsol": 1.17, "RPBE": 1.79}, "end_over_start_eV": {"r²SCAN": -0.04, "PBEsol": 0.29, "RPBE": 0.06}, "log10_of_the_hop's_rate_per_s": {"100 °C": {"r²SCAN": -1.3, "PBEsol": 0.0, "RPBE": 0.4, "spread": 1.7}, "400 °C": {"r²SCAN": 5.3, "PBEsol": 6.0, "RPBE": 6.2, "spread": 0.9}}, "in_r²SCAN": {"start's_distance_from_the_void_Å": 1.7, "at_the_start": {"neighbours": {"N": {"count": 3, "shortest_Å": 1.77, "mean_Å": 1.8}, "Ta": {"count": 5, "shortest_Å": 2.68, "mean_Å": 2.9}}, "charge_e": 1.96, "volume_Å³": 9.0, "moment_μB": 0.0, "atoms_near": "N -0.33 -1.26 -1.20; N -0.32 -0.34 1.72; N 1.81 -0.26 0.22; Ta 1.56 0.53 2.11; Ta -1.81 1.98 -0.02; N -1.57 1.03 -1.97; Ta 0.02 -0.22 -3.03; Ta 1.87 -2.27 -0.78; N 0.56 -2.93 0.66; Ta -2.46 -0.88 -1.58; N -0.17 3.10 -0.64; N 1.20 2.52 1.80; Ta -0.06 -2.26 2.45; N -1.65 2.11 2.03; N -3.38 0.46 -0.13; N 2.36 -0.67 -2.44; N 0.89 1.72 -2.98"}, "host_atoms_displaced_over_1_Å_at_the_start": {}, "rise_in_the_cell's_pressure_on_insertion_GPa": 0.83, "estimated_change_at_a_relaxed_volume_eV": {"solution_energy": -0.01, "barrier": 0.0}, "at_the_top": {"neighbours": {"N": {"count": 3, "shortest_Å": 1.8, "mean_Å": 1.92}, "Ta": {"count": 5, "shortest_Å": 2.62, "mean_Å": 2.85}}, "charge_e": 1.77, "volume_Å³": 9.1, "moment_μB": 0.0}, "moving_most_across_the_top": "N, 2.4 Å from the guest", "at_the_end": {"neighbours": {"N": {"count": 3, "shortest_Å": 1.71, "mean_Å": 1.76}, "Ta": {"count": 5, "shortest_Å": 2.61, "mean_Å": 2.89}}, "charge_e": 2.06, "volume_Å³": 8.0, "moment_μB": 0.0}, "jump_Å": 1.85, "neighbours_left_behind": 5, "other_atoms_that_moved_over_1_Å": ["N 1.1"], "band": [[0.0, 0.0], [0.3, 0.59], [0.8, 1.03], [1.0, 0.52], [0.9, 0.12], [1.1, 0.25], [1.6, 0.2], [1.9, -0.04]], "other_bands'_tops_eV": ["1.49 (unfinished)", "1.55 (unfinished)", "1.69 (unfinished)", "1.72 (unfinished)"], "moved_with_spin": false, "rise_in_the_cell's_pressure_from_start_to_top_GPa": -0.06}}], "run_times": ["a search for paths on the learned potential PET-MAD-S 1.6 (118 atoms): 6,066 s on 16 vCPUs (AMD EPYC).", "r²SCAN relaxations and elastic bands in our DFT code, for a guest in a void, 19 runs (118 atoms): 27 to 131 s each on one H200.", "searches for saddles and their ends with a learned potential, and not DFT, 10 runs (118 atoms): 66 to 197 s each on one shared H100.", "a search for paths on the learned potential PET-MAD-S 1.6, 5 runs (118 atoms): 1,624 to 2,056 s each on 4 vCPUs (AMD EPYC, Intel Xeon).", "searches for lower electronic states, and single points in r²SCAN, PBEsol and RPBE, in our DFT code, 8 runs (117 to 118 atoms): 41 to 134 s each on one H200.", "r²SCAN relaxations and elastic bands in our DFT code, for a guest in a void, 3 runs (118 atoms): 44 to 103 s each on one H100.", "searches for lower electronic states, and single points in r²SCAN, PBEsol and RPBE, in our DFT code, 3 runs (117 to 118 atoms): 46 to 122 s each on one H100.", "r²SCAN relaxation of an element's crystal in our DFT code (2 atoms): 6 s on 8 vCPUs (AMD EPYC).", "PBEsol relaxation of an element's crystal in our DFT code (2 atoms): 5 s on 8 vCPUs (AMD EPYC).", "RPBE relaxation of an element's crystal in our DFT code (2 atoms): 6 s on 8 vCPUs (AMD EPYC)."]}